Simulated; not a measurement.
{"formula": "BaY2Te4", "space_group": "Pnma", "property": "large polarons", "method": {"name": "r²SCAN+rVV10, by Fröhlich's model and Feynman's solution of it, from the band masses, the Born charges and the vibrations at Γ, with the response to a field in r²SCAN", "program": "dft", "known_error": "In our tests on six simple semiconductors and halides, the electrons' coupling lay within 20% of the value that follows from measurements in five (listed by Devreese, arXiv:cond-mat/0004497) and was half of it in CuCl (whose measured phonon we took from memory), and holes, edges of d or f bands and compounds of Pb, Bi or Po weren't tested."}, "notes": ["Spin–orbit coupling is left out. Where an edge is made of the levels of Te, other than s levels, it can change that carrier's mass severalfold, and the other values change with the mass.", "Masses are in electron masses, at the polar phonons' energy from each band edge, and α is the Fröhlich coupling. The model leaves out short-range forces, which can trap a carrier whatever its α.", "The remaining notes are on the crystal's structure and ground state.", "Without spin–orbit coupling, a narrow gap in r²SCAN+rVV10 of a compound of Sb, Te, Hg or Tl can be too wide as well as too narrow.", "With spin–orbit coupling a gap in r²SCAN+rVV10 is usually too narrow, so it needn't be nearer the real one than the gap without."], "caution": "Some of these results are doubtful; see the notes after them.", "values": {"electron_frohlich_coupling": 1.19, "electron_polaron_binding_meV": 26, "electron_polaron_mass_m_e": 0.56, "hole_frohlich_coupling": 1.37, "hole_polaron_binding_meV": 30, "hole_polaron_mass_m_e": 0.75, "mean_longitudinal_polar_phonon_meV": 21}, "structure": {"cell": {"a": 13.708, "b": 4.458, "c": 16.193}, "sites": [["Ba", "4c", 0.2385, 0.25, 0.1695], ["Y", "4c", 0.059, 0.25, 0.3906], ["Y", "4c", 0.0815, 0.25, 0.9036], ["Te", "4c", 0.0914, 0.25, 0.5765], ["Te", "4c", 0.2956, 0.25, 0.8387], ["Te", "4c", 0.3723, 0.25, 0.5292], ["Te", "4c", 0.4726, 0.25, 0.284]], "relaxed_in": "r²SCAN+rVV10", "starting_structure": "a measured one from the Crystallography Open Database"}, "ground_state": {"method": "r²SCAN+rVV10", "program": "dft", "energy_above_hull_meV_per_atom": 0, "magnetic_order": "none"}, "notes_on_the_results": {"notes": ["ε∞ is 7.51 and ε₀ is 14.9, and 1/ε∞ − 1/ε₀, as a mean over directions, is 0.0661. The longitudinal polar modes that screen most lie between 13 and 25 meV.", "Electrons, at Γ: the conductivity mass is 0.44, and α uses ⟨√m⟩² = 0.49. Summed over the polar modes, α is 1.19, and with a mean phonon of 21 meV the length √(ħ/2mω) is 19.1 Å. The polaron is bound by 25.5 meV, and its mass is 0.56. With the band's anisotropy, the coupling is taken to add to the polaron's mass as α = 1.36 would in a round band. By direction and band, the masses run from about 0.23 to 1.0 or more, so one mass stands for them only roughly.", "Holes, at Γ: the conductivity mass is 0.51, and α uses ⟨√m⟩² = 0.67. Summed over the polar modes, α is 1.37, and with a mean phonon of 22 meV the length √(ħ/2mω) is 16.1 Å. The polaron is bound by 30.3 meV, and its mass is 0.75. With the band's anisotropy, the coupling is taken to add to the polaron's mass as α = 2.03 would in a round band. By direction and band, the masses run from about 0.20 to 2.6 or more, so one mass stands for them only roughly.", "With so narrow a calculated gap, ε∞ and a light band's mass can be far off, and the polarons' values with them.", "The remaining notes are on the crystal's structure and ground state.", "The ground state's band edges weren't searched for again with spin–orbit coupling, so its gap with that may be too wide."]}, "run_times": {"this_property": ["r²SCAN+rVV10 finite-difference Γ-point phonons with their ground state (28 atoms, 24 k-points): 18 s on one H100 GPU.", "r²SCAN DFPT permittivity and Born charges with their ground state (28 atoms, 24 k-points, further k-points of its own for the field's response): 2.7 min on 16 vCPUs (AMD EPYC).", "r²SCAN+rVV10 single point with band energies (28 atoms, 12 k-points, bands at 56 k-points): 29 s on 16 vCPUs (AMD EPYC).", "Together these used 51 vCPU-minutes and 18 s of an H100."]}}